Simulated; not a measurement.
{"property": "core-level binding energies and their shifts (XPS)", "surface": "Si(100)-(2×1), with one OH and one H on each dimer, and every OH on the same side of the row", "species": "H2O2 (hydrogen peroxide), after a reaction on the surface. It is split into 2 × OH (bonded to the surface's Si). Within the adsorbate 1 O–O bond opened. Within the slab 2 Si–Si and 1 O–H bonds opened and 1 Si–H and 1 Si–O bonds formed.", "structure_from": "r²SCAN+rVV10 in our DFT code relaxed it, after a search with a learned potential. That search was for the whole adsorbate and met this product on the way, so other products may lie lower, and the barrier to it wasn't calculated. In that functional it lies at -6.33 eV from the clean slab and the free adsorbate.", "series": ["Core levels of the products of the adsorption of oxidants on Si(100)-(2×1), with one OH and one H on each dimer, and every OH on the same side of the row, changing the oxidant", "Core levels of the products of the adsorption of H2O2 on Si(100), changing how the surface is ended"], "slab": "The slab was cut from the bulk crystal, with 7 atomic layers and an H-capped back. The lowest 2 layers and their H are held. The best arrangements from annealing with the learned potential PET-MAD-S were at most 0.01 eV lower in DFT. Here its cell has 56 Si, 26 H and 6 O in all, on 1.18 nm², which makes 0.85 of the added species per nm². The clean face is metastable, as a rearranged form of a slab of 84 atoms lies about 0.8 eV lower in r²SCAN+rVV10.", "definition": "A binding energy is the energy that takes one electron out of that atom's core shell, with the other electrons relaxed and the nuclei held, as in the main line of an X-ray photoelectron spectrum (XPS). It counts from the clean face's vacuum level, with the substrate's own lines held where they are on the clean face, as spectra are aligned in practice. A measured spectrum counts from the sample's Fermi level, and so lies several eV lower, so it's the distances between the lines here, the substrate's included, that compare with one. A shift is this line less the other, so that a positive one is a higher binding energy. Its initial-state part is the change in the depth of the shell's Kohn–Sham level without a hole, and its final-state part is the rest, which is negative where the hole is better screened. Satellites, multiplets and vibrations are left out.", "method": "Plane-wave PAW DFT in VASP 6.6.1, in r²SCAN, HSE06 and PBEsol, all on that one structure, with a cutoff of 450 eV, real-space projectors, Gaussian smearing of 0.05 eV, a shifted 2×2 mesh, and the Coulomb kernel cut off across the vacuum. The PAW files are Si_GW, H and O. Each energy is the difference of two self-consistent total energies, with and without the hole (ΔSCF). The hole is spherical and has no spin, and the rest of the core is frozen. The runs have no spin. The electron leaves the slab. Our own classical correction turns the thin slab, with a hole in every cell, into a thick solid with one hole. It treats the hole as a charge in a layered dielectric (after Komsa and Pasquarello, Phys. Rev. Lett. 110, 095505, 2013), whose permittivity is the slab's own answer to a field in r²SCAN. With a hole the bands' fillings are held, with few or no empty bands, so VASP's warnings of too few bands and of their order are expected. The energy is minimised until a step gains under 3 meV, or for at most 16 steps (twice, if those still gain over 30), in PBEsol from the ground state's orbitals, and then in each other functional from the last one's. That aims at the state which grows out of the ground state, though where the hole pulls an empty level down, electrons can drift into it. HSE06 took one point of that mesh, plus r²SCAN's change from there to the whole mesh. Charges are Bader's, from critic2, and count the hole's own. They're only a rough guide to a shift, since a hole makes its atom's basin swell, and the border between two atoms of one element moves easily. So a species' gain of Bader electrons overstates what the hole draws from the slab, most of all where its atom is bonded to the surface. A bond here is a distance within about 0.4 Å of the sum of two covalent radii.", "scale": "The calculation gives only differences, so each functional is made to match one measured line of each element, which no shift depends on: O 1s at 539.9 eV in H2O gas (as given by Ozaki et al., 2016); Si 2p3/2 at 107.1 eV in SiH4 gas (our estimate from the 107.3 eV that Ozaki et al., 2016 give for Si 2p, which we take for the doublet's centre).", "known_errors": "Our lab check was on bare and ended faces of Si, Ge, diamond and SiC, small organic molecules on Si and Ge, and bare III–V faces. r²SCAN missed 31 measured shifts between two lines of one element in one sample by 0.12 eV on average, or 25% of their mean size (HSE06 by 0.12 eV and PBEsol by 0.14 eV), and by 0.6 at most, and had the right sign in 24 of the 25 of 0.2 eV or more. It missed 6 distances between lines of unlike elements by 0.17 eV on average, or 0.06% (HSE06 by 0.16 eV and PBEsol by 0.24 eV), and by 0.3 at most. In a change of those from one species or surface to another it missed by 0.23 eV, or 25% of the changes' mean size. That met our own marks. On the molecules by which we chose the PAW files, r²SCAN's shifts differed on average from those of all-electron PySCF, whose whole core relaxes, by 0.03 eV for O (2%; 8 molecules; 0.05 eV in the final-state part alone) and 0.18 eV for Si (7%; 6 molecules; 0.11 eV in the final-state part alone). In tests on a few insulators and semiconductors, a line moved by 0.03 eV on average and 0.16 at most with the holes twice as far apart, at the same coverage (21 holes, in PBEsol); by 0.03 eV on average and 0.10 at most with a thicker slab (9 holes, in PBEsol); by 0.01 eV on average and 0.08 at most with a finer k-mesh (15 holes, in PBEsol); by 0.03 eV on average and 0.13 at most with a cutoff of 600 eV and exact projectors (9 holes, in r²SCAN). No shift of a surface species from a free molecule was checked against measurements, and such a one also has the error of the face's vacuum level. The lines are for this coverage, and include the field of the species in the other cells. In three PBEsol tests outside metals, a quarter of the coverage moved a line by 0.14 to 0.37 eV, or 14 to 27% of the species' change to the vacuum level. A line also depends on its structure: bonds 0.02 Å shorter moved one molecule's Hf 4f by 0.22 eV.", "substrate": {"about": "Its own lines are of a hole on one atom near the clean slab's middle, which is only 6 Å under its outermost atoms, moved by their initial-state shifts to the mean of that element's atoms there.", "binding_energy_eV": {"Si 2p3/2": {"r²SCAN": 103.57, "HSE06": 103.68, "PBEsol": 103.71}}, "standard_deviation_of_those_atoms'_levels_in_r²SCAN_eV": {"Si": 0.15}, "electronic_permittivity_in_the_slab's_middle_in_r²SCAN": 10.9, "change_of_the_vacuum_level_from_the_clean_face's_in_r²SCAN_eV": 0.01}, "lines": [{"line": "O 1s", "atom": "O1", "which_is": "O in OH, bonded to H, and to Si of the surface", "atoms_like_it_with_itself": 1, "bond_lengths_ang": {"H": [0.97], "surface Si": [1.62]}, "hydrogen_bonds": ["donated to O, 1.99 Å from the H"], "height_over_the_clean_face's_outermost_heavy_atom_ang": 0.6, "binding_energy_eV": {"r²SCAN": 536.62, "HSE06": 536.57, "PBEsol": 536.57}, "shifts": [{"from": "free H2O2's O bonded to H and O", "eV": {"r²SCAN": -4.26, "HSE06": -4.32, "PBEsol": -4.4}, "initial-state_part_in_r²SCAN_eV": -1.79, "final-state_part_in_r²SCAN_eV": -2.47}], "in_r²SCAN": {"bader_charge_without_and_with_the_hole_e": [-1.5, -0.87], "species'_gain_of_bader_electrons_with_the_hole": 0.2, "correction_for_the_hole's_images_already_included_eV": 2.74}}, {"line": "O 1s", "atom": "O2", "which_is": "O in OH, bonded to H, and to Si of the surface", "atoms_like_it_with_itself": 1, "bond_lengths_ang": {"H": [0.96], "surface Si": [1.66]}, "hydrogen_bonds": ["accepted from O, 2.05 Å from the H"], "height_over_the_clean_face's_outermost_heavy_atom_ang": 0.7, "binding_energy_eV": {"r²SCAN": 537.26, "HSE06": 537.21, "PBEsol": 537.24}, "shifts": [{"from": "free H2O2's O bonded to H and O", "eV": {"r²SCAN": -3.62, "HSE06": -3.69, "PBEsol": -3.73}, "initial-state_part_in_r²SCAN_eV": -1.26, "final-state_part_in_r²SCAN_eV": -2.36}], "in_r²SCAN": {"bader_charge_without_and_with_the_hole_e": [-1.43, -0.83], "species'_gain_of_bader_electrons_with_the_hole": 0.19, "correction_for_the_hole's_images_already_included_eV": 2.79}}, {"line": "Si 2p3/2", "atom": "Si3", "which_is": "surface Si bonded to O and Si, and to 2 O of the species", "atoms_like_it_with_itself": 1, "bond_lengths_ang": {"O": [1.63], "Si": [2.38], "species O": [1.62, 1.66]}, "height_over_the_clean_face's_outermost_heavy_atom_ang": -0.3, "binding_energy_eV": {"r²SCAN": 106.25, "HSE06": 106.3, "PBEsol": 106.12}, "shifts": [{"from": "the substrate's own line", "eV": {"r²SCAN": 2.68, "HSE06": 2.62, "PBEsol": 2.41}, "initial-state_part_in_r²SCAN_eV": 1.2, "final-state_part_in_r²SCAN_eV": 1.48}], "in_r²SCAN": {"bader_charge_without_and_with_the_hole_e": [2.4, 2.15], "correction_for_the_hole's_images_already_included_eV": 2.57}}, {"line": "O 1s", "atom": "O4", "which_is": "surface O bonded to 2 Si", "atoms_like_it_with_itself": 1, "bond_lengths_ang": {"Si": [1.63, 1.66]}, "height_over_the_clean_face's_outermost_heavy_atom_ang": -1.4, "binding_energy_eV": {"r²SCAN": 535.76, "HSE06": 535.7, "PBEsol": 535.8}, "in_r²SCAN": {"bader_charge_without_and_with_the_hole_e": [-1.63, -0.96], "correction_for_the_hole's_images_already_included_eV": 2.42}}, {"line": "Si 2p3/2", "atom": "Si5", "which_is": "surface Si bonded to H and 3 Si", "atoms_like_it_with_itself": 1, "bond_lengths_ang": {"H": [1.47], "Si": [2.33, 2.33, 2.34]}, "height_over_the_clean_face's_outermost_heavy_atom_ang": -2.9, "binding_energy_eV": {"r²SCAN": 103.45, "HSE06": 103.55, "PBEsol": 103.56}, "shifts": [{"from": "the substrate's own line", "eV": {"r²SCAN": -0.12, "HSE06": -0.13, "PBEsol": -0.15}, "initial-state_part_in_r²SCAN_eV": -0.4, "final-state_part_in_r²SCAN_eV": 0.28}], "in_r²SCAN": {"bader_charge_without_and_with_the_hole_e": [0.56, -0.81], "correction_for_the_hole's_images_already_included_eV": 2.29}}, {"line": "Si 2p3/2", "atom": "Si6", "which_is": "surface Si bonded to O and 3 Si", "atoms_like_it_with_itself": 1, "bond_lengths_ang": {"O": [1.66], "Si": [2.34, 2.36, 2.4]}, "height_over_the_clean_face's_outermost_heavy_atom_ang": -2.6, "binding_energy_eV": {"r²SCAN": 104.47, "HSE06": 104.57, "PBEsol": 104.51}, "shifts": [{"from": "the substrate's own line", "eV": {"r²SCAN": 0.9, "HSE06": 0.89, "PBEsol": 0.8}, "initial-state_part_in_r²SCAN_eV": 0.56, "final-state_part_in_r²SCAN_eV": 0.34}], "in_r²SCAN": {"bader_charge_without_and_with_the_hole_e": [0.79, -0.29], "correction_for_the_hole's_images_already_included_eV": 2.29}}], "agreement_of_the_functionals": {"shifts_whose_sign_they_agree_on": 5, "shifts_whose_sign_they_disagree_on": 0, "their_mean_span": "0.13 eV, or 6% of the shifts' mean size"}, "clean_face's_top_atoms'_binding_energies_in_r²SCAN_eV": ["O bonded to H and Si, 0.0 Å deep: 536.60", "Si bonded to O and 3 Si, 1.5 Å deep: 104.55", "Si bonded to H and 3 Si, 1.5 Å deep: 103.77", "Si bonded to 4 Si, 2.8 Å deep: 103.48"], "structure": {"about": "In Å, with z along the outward normal. The atoms with lines are numbered, and the rest of the species and the slab's nearest atoms follow.", "cell_ang": [[10.872, 0.0, 0.0], [0.0, 10.872, 0.0], [0.0, 0.0, 22.0]], "atoms": ["O1 0.00 0.00 0.00", "O2 -1.19 -2.31 0.10", "Si3 -0.45 -1.24 -0.93", "O4 -1.66 -0.86 -1.97", "Si5 0.35 1.49 -3.51", "Si6 -2.51 -1.50 -3.26", "H -0.68 -2.58 0.87", "H 0.44 0.81 -0.30", "H -0.51 0.75 -2.57", "O 1.44 2.49 -0.67", "H -3.20 -2.71 -0.05", "Si 1.57 0.01 -4.85", "Si 2.10 2.27 -2.19", "Si -1.13 2.83 -4.72", "Si -3.45 -3.34 -2.15", "Si -1.12 -2.64 -4.79", "Si 1.30 -2.43 -2.01", "Si -3.81 0.03 -4.56", "H 2.00 2.89 0.00", "O -3.94 -3.01 -0.59", "H 2.04 -3.15 -0.92", "H -1.29 -5.34 -0.78", "Si -1.65 -4.94 -2.17"]}, "run_times": ["the ground state of a slab in VASP, in PBEsol and then r²SCAN, with its answer to a field (88 atoms): 690 s on 16 vCPUs (AMD EPYC).", "the ground state of a slab in VASP, in PBEsol and then r²SCAN and then HSE06 (88 atoms): 675 s on 16 vCPUs (AMD EPYC).", "a core hole of a slab in VASP, in PBEsol and then r²SCAN, 6 runs (88 atoms): 210 to 348 s each on 16 vCPUs (AMD EPYC, Intel Xeon).", "a core hole of a slab in VASP, in PBEsol and then r²SCAN and then HSE06, 6 runs (88 atoms): 265 to 801 s each on 16 vCPUs (AMD EPYC, Intel Xeon)."]}